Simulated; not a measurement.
{"formula": "GdB2C2", "space_group": "P4/mbm", "property": "electric field gradients and quadrupole couplings", "method": {"name": "r²SCAN", "program": "dft", "known_error": "In our tests on 74 crystals, none a known magnet or with a U, 83 quadrupole couplings lay typically 10% from the measured ones, but small ones can be far off, and in four salts with nearly degenerate d orbitals Fe's Mössbauer splittings were mostly 1.6 to 3 times too large."}, "notes": ["The gradients are for atoms at rest. Vzz is the tensor's principal value of largest size. A coupling is the size of eQVzz/h, for the isotope's tabulated quadrupole moment Q (Stone, IAEA, INDC(NDS)-0833, 2021).", "Spin–orbit coupling is left out, which can move the gradients at and beside Gd. In our tests it moved some heavy elements' by next to nothing, and Bi's in Bi₂Se₃ by over half.", "The gradient at Gd is less sure than the known error says: in our tests on three metals, Gd's was 0.4 to 1.6 times the measured one.", "The gradients are those of the magnetic state, whose order, uneven filling of the orbitals or slight distortion can give a site a gradient or an asymmetry that the structure's symmetry forbids. Where it makes a site's atoms differ, the largest is given. An NQR line leaves out the hyperfine field of that order, which would split it.", "The remaining notes are on the crystal's structure and ground state.", "r²SCAN can choose the wrong magnetic order in a metal."], "caution": "Some of these results are doubtful; see the notes after them.", "values": {"sites": {"Gd": {"Vzz_1e21_V_per_m2": 1.05, "asymmetry": 0.0, "isotope": "155Gd", "quadrupole_coupling_size_MHz": 32.3, "highest_NQR_line_MHz": 16.1}, "B": {"Vzz_1e21_V_per_m2": 1.51, "asymmetry": 0.24, "Vzz_axis": "along c", "isotope": "11B", "quadrupole_coupling_size_MHz": 1.48, "highest_NQR_line_MHz": 0.747}, "C": {"Vzz_1e21_V_per_m2": 1.96, "asymmetry": 0.16}}}, "structure": {"cell": {"a": 5.348, "c": 3.659}, "sites": [["Gd", "2a", 0, 0, 0], ["B", "4h", 0.1369, 0.6369, 0.5], ["C", "4h", 0.3382, 0.8382, 0.5]], "relaxed_in": "r²SCAN", "starting_structure": "a calculated one from the Materials Project"}, "ground_state": {"method": "r²SCAN", "program": "dft", "energy_above_hull_meV_per_atom": 0, "magnetic_order": "antiferromagnetic"}, "notes_on_the_results": {"notes": ["By Löwdin's projections, B's p orbital along the axis of Vzz holds 0.75 electrons, and the two across it 0.80 each on average. These counts move charge from anions to cations, so they compare only between sites with like neighbours, and to about 0.03 electron. In our tests an imbalance of under 0.2 electron followed the gradient poorly.", "At Gd and C, a coarser mesh of k-points may change the gradient by up to a quarter, or by 0.04 × 10²¹ V/m² where it is small."]}, "run_times": {"this_property": ["r²SCAN single point with electric field gradients, 2 runs (10 atoms, spin-polarised): 30 s (1,764 k-points) and 69 s (3,630 k-points) on 16 vCPUs (AMD EPYC).", "r²SCAN single point (10 atoms, 882 k-points, spin-polarised): 21 s on 16 vCPUs (AMD EPYC).", "Together these used 32 vCPU-minutes."]}}